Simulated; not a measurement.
{"formula": "C10H10N4", "space_group": "P-1", "property": "band gap under pressure", "method": {"name": "r²SCAN+rVV10, from cells of slightly less and more volume with the shape and atoms relaxed, at 0 K", "program": "dft", "known_error": "In our tests of r²SCAN on nine mostly stiff crystals without moments, the gap's dE/d ln V was on average 1.0 eV from the measured one and its dE/dP 7 meV per GPa, though a soft crystal's error per GPa can be many times that."}, "notes": ["Its molecules, chains or layers are only weakly bound to one another, so the modulus, and any slope per GPa, is rough.", "The remaining notes are on the crystal's structure and ground state.", "In a crystal of molecules, the gap in r²SCAN+rVV10 was typically 35 to 45% narrower than by G₀W₀ in our tests."], "structure": {"cell": {"a": 3.783, "b": 5.845, "c": 9.887, "alpha": 102.71, "beta": 90.64, "gamma": 94.36}, "sites": [["C", "2i", -0.0094, 0.4216, 0.3035], ["C", "2i", 0.0574, 0.4563, 0.5603], ["C", "2i", 0.2507, 0.2906, 0.7816], ["C", "2i", 0.3035, 0.1714, 0.6452], ["C", "2i", 0.3586, 0.1965, 0.9028], ["H", "2i", 0.1116, 0.2552, 0.284], ["H", "2i", 0.1507, 0.2125, 0.9793], ["H", "2i", 0.4194, 0.0131, 0.871], ["H", "2i", 0.4286, 0.0061, 0.6241], ["H", "2i", 0.4065, 0.6999, 0.0444], ["N", "2i", 0.1056, 0.4976, 0.8057], ["N", "2i", 0.2112, 0.2533, 0.5361]], "relaxed_in": "r²SCAN+rVV10", "starting_structure": "a measured one from the Crystallography Open Database"}, "values": {"gap_slope_with_pressure_meV_per_GPa": -98.1, "gap_slope_with_log_volume_eV": 1.24, "least_direct_gap_slope_with_log_volume_eV": 1.12, "hydrostatic_bulk_modulus_GPa": 12.6}, "ground_state": {"method": "r²SCAN+rVV10", "program": "dft", "energy_above_hull_meV_per_atom": 209, "band_gap_eV": 2.52, "magnetic_order": "none"}, "notes_on_the_results": {"notes": ["With 2% less and more volume (steps of 0.02 in ln V), and the shape and atoms relaxed, the pressure changes by +0.28 and −0.23 GPa, which is a bulk modulus of 12.6 GPa. Each 1% of volume changes a by 0.49%, b by 0.28% and c by 0.21%, and the angles too.", "The r²SCAN+rVV10 gap changes by −25 meV when squeezed and by +24 meV when stretched, so dE/d ln V is 1.24 eV and dE/dP is −98.1 meV per GPa.", "The least direct gap changes by −23 meV when squeezed and by +22 meV when stretched, so its dE/d ln V is 1.12 eV and its dE/dP is −89.0 meV per GPa.", "The remaining notes are on the crystal's structure and ground state.", "Its volume ends 8% smaller than in the measured structure from which it began. The calculation leaves out thermal and zero-point expansion."]}, "run_times": {"this_property": ["r²SCAN+rVV10 relaxation in a fixed cell, 11 runs (24 atoms, 210 k-points): from 10 s to 33 s (both of those: 2 steps) on 16 vCPUs, summing to 4.2 min.", "r²SCAN+rVV10 single point with band energies, 3 runs (24 atoms, 48 k-points, bands at 111 k-points): 5 to 8 s each on 16 vCPUs, summing to 19 s.", "Together these used 73 vCPU-minutes."]}}